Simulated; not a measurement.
{"material": "amorphous Si₄₅N₃₀C₂₅ at 2.381 g/cm³", "nominal_atomic_percent": {"C": 25.0, "N": 30.0, "Si": 45.0}, "how_its_cells_were_made": "Learned potentials (NEPs) cooled 6 melts of about 100 atoms (starting temperature 3500 to 4100 K) at 7.8 to 36 K/ps, at the stated density. Of several coolings of each, the amorphous one of lowest energy was annealed by the learned potential PET-MAD. The amorphous ones were 1 from NEP89 and 5 from the NEP fitted to PBEsol. VASP, in r²SCAN+rVV10 without spin, then relaxed each glass's atoms at 0 K. Springs hindered gas molecules from forming while it was hot. The density is an input. So fast a quench leaves far more dangling bonds than a real film has, and the composition may really crystallise or unmix.", "cell": "Number 1 of 6. One cell's values scatter about the glass's.", "atoms_in_the_cell": {"C": 25, "N": 30, "Si": 45}, "structure": {"method": "A learned potential's quench, last relaxed in r²SCAN+rVV10 by our DFT code.", "cubic_cell_side_angstrom": 11.144, "positions_angstrom": {"C": [[10.11, 8.6, 1.68], [3.57, 5.28, 4.29], [7.29, 9.38, 5.53], [7.04, 9.61, 2.4], [9.31, 0.81, 6.25], [8.75, 0.97, 3.78], [1.38, 4.97, 10.52], [2.84, 5.73, 3.22], [2.96, 9.32, 0.14], [8.8, 3.68, 3.23], [8.87, 5.22, 0.63], [11.05, 8.36, 0.81], [8.95, 7.31, 10.15], [7.72, 3.2, 7.98], [1.17, 10.65, 5.07], [4.64, 8.15, 4.05], [2.46, 10.21, 5.33], [3.91, 1.81, 8.09], [3.98, 0.91, 7.17], [1.35, 5.03, 0.65], [7.4, 3.34, 3.64], [9.49, 10.76, 3.64], [7.48, 4.04, 8.95], [8.94, 6.27, 10.99], [8.92, 1.56, 5.13]], "N": [[6.27, 5.84, 4.81], [4.56, 4.64, 8.71], [7.33, 2.34, 0.23], [8.3, 10.56, 0.16], [3.09, 2.37, 3.99], [5.54, 1.85, 2.29], [5.61, 0.93, 4.6], [8.84, 0.9, 9.33], [6.23, 5.14, 10.98], [7.63, 9.49, 8.6], [4.39, 2.52, 10.87], [0.18, 1.77, 3.38], [4.42, 6.97, 1.14], [9.92, 1.62, 1.04], [2.35, 8.56, 2.76], [6.3, 6.95, 8.61], [4.93, 9.39, 7.34], [5.5, 11.13, 0.32], [6.72, 0.67, 7.24], [2.17, 9.79, 8.24], [10.44, 9.69, 9.39], [6.17, 8.56, 10.84], [0.84, 10.76, 1.87], [1.79, 2.14, 1.34], [5.23, 3.27, 5.77], [3.87, 7.76, 9.37], [1.04, 7.58, 9.44], [4.18, 6.65, 6.79], [3.81, 10.85, 2.73], [2.64, 4.17, 6.57]], "Si": [[0.46, 1.05, 0.89], [3.55, 3.65, 5.18], [6.07, 5.31, 9.19], [8.83, 10.33, 9.55], [1.15, 1.17, 9.86], [3.9, 3.16, 9.33], [1.25, 4.97, 2.47], [5.81, 5.95, 1.3], [0.56, 10.56, 8.47], [2.43, 8.68, 9.55], [0.25, 11.14, 3.48], [1.64, 2.68, 2.97], [10.88, 10.74, 6.34], [7.26, 8.05, 9.54], [1.58, 3.36, 9.35], [6.67, 9.93, 0.68], [9.73, 2.16, 2.72], [6.85, 1.57, 3.49], [4.35, 1.22, 3.41], [8.62, 1.2, 11.07], [6.5, 8.74, 3.93], [2.94, 1.6, 0.16], [8.95, 10.0, 5.32], [3.35, 9.55, 3.8], [8.24, 1.44, 7.76], [8.79, 9.74, 2.22], [4.85, 7.74, 7.95], [0.86, 4.1, 7.18], [6.63, 10.01, 7.14], [7.64, 4.03, 10.88], [7.16, 6.5, 3.41], [1.53, 9.21, 1.41], [3.56, 7.32, 2.66], [4.68, 6.58, 5.11], [3.36, 10.25, 7.04], [10.68, 8.12, 10.1], [6.52, 4.16, 5.02], [4.45, 8.11, 10.98], [9.25, 5.37, 2.54], [3.86, 10.83, 0.92], [5.71, 1.72, 0.59], [1.32, 5.91, 8.87], [3.34, 5.35, 7.64], [5.54, 1.52, 6.22], [8.79, 3.48, 5.21]]}}, "density": {"method": "It's an input.", "g_per_cm3": 2.38}, "pressure": {"method": "The static pressure at that density, in r²SCAN+rVV10 by our DFT code.", "known_error": "It was within 1.5 GPa of VASP's in 19 films. It depends on the quench, and isn't a prediction of a deposited film's stress.", "gpa": -5.6}, "thermal_conductivity": {"method": "Calculated by the harmonic theory of Allen and Feldman, in r²SCAN+rVV10 without spin, by our plane-wave PAW DFT code. That relaxed the cell's atoms again at its volume, to 0.003 eV/Å, and found its force constants by perturbation theory, at 500 eV and the k-point (¼, ¼, ¼). They were interpolated to 4×4×4 wavevectors. The long-ranged forces of the Born charges are left out in this cell, where the filled and empty levels at that k-point, which may be a defect's, lie within 0.5 eV, and the levels there are smeared by 0.05 eV. A mode's diffusivity sums its couplings to the others by the heat flux, and we gave that sum's delta function a Gaussian's standard deviation of 1.6 meV, which is four spacings of the lower half of the modes. The modes have Bose–Einstein statistics, and the structure is frozen at every temperature. Anharmonicity, the long free paths of sound waves, any electrons' heat and a film's interfaces are left out.", "known_error": "It failed its check, and can read far too low. For 17 films of silicon nitride, silicon and carbon at room temperature, it gave a median 0.7 of the measured value, and 0.4 to 1.0 for eight in ten. It told them apart no better than one constant does. Hydrogenated silicon came out at a third of the measured value, and a bulk diamond-like carbon at under a tenth. Three carbon films read 0.8 to 1.5 at room temperature, and 0.4 to 0.9 at 100 K.", "cautions": ["Some of these results are doubtful; see the notes after them."], "at_300_k_w_per_m_k": 0.975, "along_x_y_and_z_at_300_k_w_per_m_k": [0.968, 0.934, 1.02], "by_temperature_w_per_m_k": {"100 K": 0.414, "150 K": 0.633, "200 K": 0.79, "250 K": 0.899, "300 K": 0.975, "400 K": 1.07, "500 K": 1.12, "600 K": 1.15}, "notes_on_the_results": {"cautions": ["In this cell, some interpolated modes away from Γ are imaginary, and are left out.", "In this cell, halving or doubling the Gaussian changes the value at 100 K by 22%."]}}, "notes_on_the_results": {"remarks": ["The cells that count have small voids, as 3% of their volume lies over 2.5 Å from any atom."]}, "run_times": ["r²SCAN+rVV10 relaxation, perturbation theory and Allen–Feldman sums in our DFT code (100 atoms): 816 s on 16 vCPUs (AMD EPYC)."]}